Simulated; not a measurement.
{"formula": "C28H34N4O4", "space_group": "P-1", "property": "Bader charges", "method": {"name": "r²SCAN+rVV10, with Bader's analysis of the density", "program": "our DFT code", "known_error": "In our tests on over 100 crystals, our DFT code's and VASP's mean charges of an element differed by 0.01 e in the median, and by about 0.3 e at most, in perchlorates, where our DFT code's match a calculation with all the electrons."}, "notes": ["Sites are numbered by element in the order of the structure's list, and are given only where an element's atoms differ by 0.05 e or more.", "A Bader charge is not an oxidation state: in a salt it's usually smaller, and in an alloy it also counts how the atoms share the space.", "Our own script averages the atoms' charges, and gives any maximum of the density on a bond between two like atoms of a non-metal or metalloid to those atoms.", "The remaining notes are on the crystal's structure and ground state.", "In a crystal of molecules, the gap in r²SCAN+rVV10 was typically 35 to 45% narrower than by G₀W₀ in our tests."], "values": {"mean_charges_e": {"C": 0.24, "H": 0.02, "O": -1.14, "N": -0.73}, "charges_of_unlike_sites_e": {"C1": 0.03, "C2": 0.03, "C3": 0.03, "C4": -0.03, "C5": -0.01, "C6": 1.1, "C7": -0.03, "C8": -0.02, "C9": 0.02, "C10": 0.01, "C11": 0.04, "C12": 0.53, "C13": 1.21, "C14": 0.45, "H1": -0.03, "H2": -0.01, "H3": 0.0, "H4": 0.01, "H5": 0.08, "H6": 0.1, "H7": 0.01, "H8": 0.02, "H9": 0.07, "H10": -0.01, "H11": 0.01, "H12": -0.02, "H13": 0.01, "H14": 0.0, "H15": 0.1, "H16": 0.02, "H17": 0.04}, "mean_basin_volumes_Å3": {"C": 8.7, "H": 6.7, "O": 13.8, "N": 15.6}}, "structure": {"cell": {"a": 8.016, "b": 7.834, "c": 10.44, "alpha": 111.58, "beta": 91.11, "gamma": 97.2}, "sites": [["C", "2i", 0.0028, 0.2735, 0.3875], ["C", "2i", 0.0236, 0.719, 0.1765], ["C", "2i", 0.0439, 0.1899, 0.9159], ["C", "2i", 0.042, 0.6333, 0.6961], ["C", "2i", 0.1195, 0.8543, 0.5888], ["C", "2i", 0.1722, 0.31, 0.4489], ["C", "2i", 0.2039, 0.6674, 0.757], ["C", "2i", 0.2089, 0.788, 0.225], ["C", "2i", 0.227, 0.2641, 0.9692], ["C", "2i", 0.2808, 0.8901, 0.6494], ["C", "2i", 0.2896, 0.1728, 0.0635], ["C", "2i", 0.324, 0.7975, 0.7348], ["C", "2i", 0.4259, 0.4385, 0.4993], ["C", "2i", 0.4689, 0.2507, 0.1198], ["H", "2i", 0.0061, 0.5685, 0.1191], ["H", "2i", 0.0341, 0.7897, -0.0041], ["H", "2i", 0.0316, 0.0397, 0.8594], ["H", "2i", 0.0531, 0.2573, 0.7343], ["H", "2i", 0.0504, 0.468, 0.2869], ["H", "2i", 0.0888, 0.9269, 0.5231], ["H", "2i", 0.2086, 0.1922, 0.1494], ["H", "2i", 0.2295, 0.9371, 0.2851], ["H", "2i", 0.2355, 0.5908, 0.8195], ["H", "2i", 0.2402, 0.4148, 0.0257], ["H", "2i", 0.2567, 0.7199, 0.2899], ["H", "2i", 0.2874, 0.7636, 0.1372], ["H", "2i", 0.2805, 0.023, 0.007], ["H", "2i", 0.3063, 0.2417, 0.8814], ["H", "2i", 0.3753, 0.9891, 0.6315], ["H", "2i", 0.4462, 0.7753, 0.9643], ["H", "2i", 0.482, 0.4007, 0.1786], ["O", "2i", 0.285, 0.4397, 0.4264], ["O", "2i", 0.4842, 0.8403, 0.7906], ["N", "2i", 0.2403, 0.2363, 0.5271], ["N", "2i", 0.4053, 0.3202, 0.5603]], "relaxed_in": "r²SCAN+rVV10", "starting_structure": "a measured one from the Crystallography Open Database"}, "ground_state": {"method": "r²SCAN+rVV10", "program": "our DFT code", "energy_above_hull_meV_per_atom": 190, "magnetic_order": "none"}, "notes_on_the_results": {"notes": ["The basins leave out 2% of the cell, where the density is under 0.001 electrons per bohr³.", "The remaining notes are on the crystal's structure and ground state.", "Its volume ends 7% smaller than in the measured structure from which it began. The calculation leaves out thermal and zero-point expansion."]}, "run_times": {"this_property": ["Our DFT code, r²SCAN+rVV10 single point with Bader charges (70 atoms, 75 k-points): 46 s on 16 vCPUs (AMD EPYC)."]}}